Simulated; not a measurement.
{"formula": "GdAgOSe", "space_group": "P4bm", "property": "orbital make-up of the electronic states", "method": {"name": "r²SCAN, with Löwdin's projections of the states", "program": "our DFT code", "known_error": "In our tests on 61 crystals, our DFT code and VASP agreed within 0.05 eV on a centre and 1 point on a share nine times in ten, but another choice of orbitals often changes a share by 10 to 60% of itself, and typically moves a centre by 0.1 eV, or by 0.3 for an early metal's d and 0.7 for a metal's p."}, "notes": ["Our DFT code projects the states on free atoms' orbitals, made orthogonal by Löwdin's method, and our own script averages over energy, so counts and shares are approximate.", "A shell's centre is the mean energy of the middle 80% of its filled states, over all its element's atoms, and its marks are the means around their 10% and 90% points. Its count includes its share of the bonds, so a formally empty shell has one too.", "What a shell has below the lowest energy that is counted, as in the 2s bands of N, O and F, is left out, so its count can be short.", "r²SCAN puts Gd's filled 4f states about 3 eV too high, and its empty ones too low.", "Energies are from the valence-band top, and states are counted down to −12 eV. A shell may have gaps between its marks, so its centre is a mean and needn't be a level. Weight in a distant band can pull a mark far out, and the centre too.", "The shares of the highest filled and the lowest empty state are means over any states that are degenerate with them. Those within 0.3 eV can differ, since a flatter band nearby can outweigh that state.", "The d shell of Gd is wide enough to take in part of the neighbours' states, so its weight in the filled states can be too high.", "These states are calculated without spin–orbit coupling, which would split Gd 4f and Se 4p.", "The remaining notes are on the crystal's structure and ground state.", "The gap in r²SCAN is typically 20 to 30% too narrow, by our tests.", "r²SCAN can choose the wrong magnetic order, or give one to a crystal that really has none."], "caution": "Some of these results are doubtful; see the notes after them.", "values": {"filled_shells": {"Ag 4d": {"electrons_per_atom": 9.8, "centre_eV": -3.79, "lower_mark_eV": -5.0, "upper_mark_eV": -2.0}, "Gd 5d": {"electrons_per_atom": 1.3, "centre_eV": -3.42, "lower_mark_eV": -4.7, "upper_mark_eV": -1.3}, "Gd 4f": {"electrons_per_atom": 7.1, "centre_eV": -3.95, "lower_mark_eV": -4.3, "upper_mark_eV": -3.3}, "O 2p": {"electrons_per_atom": 4.8, "centre_eV": -3.24, "lower_mark_eV": -4.5, "upper_mark_eV": -1.9}, "Se 4p": {"electrons_per_atom": 4.8, "centre_eV": -2.18, "lower_mark_eV": -4.8, "upper_mark_eV": -0.5}}, "shares_within_0.3_eV_of_the_valence_band_top_percent": {"Se 4p": 74, "Ag 4d": 13, "O 2p": 5, "Gd 5d": 5, "Gd 4f": 1, "the rest": 3}, "shares_within_0.3_eV_of_the_conduction_band_bottom_percent": {"Se 4p": 25, "Ag 4d": 5, "Gd 5d": 5, "Gd 4f": 2, "O 2p": 2, "the rest": 62}, "shares_of_the_highest_filled_state_percent": {"Se 4p": 75, "Ag 4d": 12, "O 2p": 8, "Gd 5d": 3, "the rest": 2}, "shares_of_the_lowest_empty_state_percent": {"Se 4p": 22, "Ag 4d": 5, "Gd 5d": 3, "Gd 4f": 1, "the rest": 69}}, "structure": {"cell": {"a": 5.6, "c": 9.557}, "sites": [["Ag", "4c", 0.1892, 0.6892, 0], ["Gd", "2a", 0, 0, 0.3898], ["Gd", "2b", 0.5, 0, 0.6276], ["O", "4c", 0.2495, 0.7495, 0.5109], ["Se", "2a", 0, 0, 0.8045], ["Se", "2b", 0.5, 0, 0.2241]], "relaxed_in": "r²SCAN", "starting_structure": "a calculated one from the Open Quantum Materials Database"}, "ground_state": {"method": "r²SCAN", "program": "our DFT code", "energy_above_hull_meV_per_atom": 1, "magnetic_order": "ferrimagnetic"}, "notes_on_the_results": {"notes": ["The rest of the states lies in shells that aren't named, such as most elements' outer s, or in no orbital, as between the atoms. At the conduction-band bottom it is so large that the named shells are a poor description. Most metals' empty p shells aren't projected on, so their neighbours' counts and shares take in part of that weight.", "The remaining notes are on the crystal's structure and ground state.", "The crystal's relaxation began in space group Pba2 with 16 atoms in the primitive cell, and ended within 0.03 Å of the higher symmetry of space group P4bm.", "Its opposed Gd moments are equal, as in an antiferromagnet, and it counts as ferrimagnetic only because no symmetry relates their sites."]}, "run_times": {"this_property": ["Our DFT code, r²SCAN single point with density of states (16 atoms, 75 k-points, 600-point k-mesh for the density of states, spin-polarised): 2.9 min on 16 vCPUs (Intel Xeon)."]}}